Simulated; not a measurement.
{"formula": "Pb2NpTeO8", "space_group": "P2_1/c", "property": "band gap", "method": {"name": "HSE06, without phonons or spin–orbit coupling", "program": "dft", "known_error": "We have no test on such magnets, and in our tests on four magnetic dioxides of actinides HSE06 missed the measured gap by 0.3 eV on average."}, "notes": ["The least direct gap is taken within one spin.", "HSE06's band edges were sought on its k-mesh, at points where the ground state's bands lie at or near their edges, and where its own levels pointed to a narrower gap. So a place that symmetry doesn't fix is usually taken from those bands, and is only rough.", "Spin–orbit coupling, which is left out, splits a partly filled f shell, and may change this gap markedly.", "Coordinates of k are in the reciprocal axes of the conventional cell.", "The remaining notes are on the crystal's structure and ground state.", "A partly filled 5f shell has several states in r²SCAN, and a calculation can end in one that is up to 0.1 eV per atom above the lowest, with another gap and another ranking of the magnetic orders.", "The ground state's moments on neptunium are the spins alone, without the orbital moments that spin–orbit coupling brings. The real moments on neptunium, and their order, may be quite different, or they may vanish.", "r²SCAN puts the filled 5f levels of neptunium too high and the empty ones too low, so the real gap may be much wider than r²SCAN's, as it was by 1.5 to 2 eV in our tests of three dioxides.", "r²SCAN can choose the wrong magnetic order, or give one to a crystal that really has none."], "caution": "The crystal's structure or ground state is in some doubt; see the notes after the results.", "values": {"band_gap_eV": 3.05, "gap_type": "between opposite spins", "valence_top_at": "Γ", "conduction_bottom_at": "near k = (0.31, 0.4, 0.42)", "least_direct_gap_eV": 3.22, "least_direct_gap_at": "Γ", "band_gap_with_spin_orbit_eV": null}, "structure": {"cell": {"a": 5.754, "b": 7.787, "c": 7.929, "beta": 90.53}, "sites": [["Pb", "4e", 0.4954, 0.1663, 0.687], ["Np", "2a", 0, 0, 0], ["Te", "2c", 0, 0, 0.5], ["O", "4e", 0.1102, 0.0274, 0.7322], ["O", "4e", 0.1297, 0.7312, 0.9959], ["O", "4e", 0.2922, 0.0653, 0.0639], ["O", "4e", 0.2982, 0.0822, 0.4335]], "relaxed_in": "r²SCAN", "starting_structure": "a guess, made by putting other elements into another crystal's structure, and relaxing or resizing it with learned potentials"}, "ground_state": {"method": "r²SCAN", "program": "dft", "energy_above_hull_meV_per_atom": 0, "band_gap_eV": 1.67, "band_gap_with_spin_orbit_eV": 1.39, "magnetic_order": "ferromagnetic", "kind_of_order_is_decided_in_this_method": false}, "notes_on_the_results": {"notes": ["The valence top is in the minority spin, and the conduction bottom in the other.", "HSE06 with spin–orbit coupling isn't set up here for magnets. The change that the coupling makes in r²SCAN would leave a gap of 2.77 eV, but what it does to this partly filled shell there needn't hold in HSE06.", "The remaining notes are on the crystal's structure and ground state.", "The magnetic order is undecided, since the lowest states are too close to rank with confidence.", "The gap depends on the order: in r²SCAN and on the same k-points, another state, with opposed spins and no net moment, has a gap that is 0.07 eV wider."]}, "run_times": {"this_property": ["HSE06 single point with band energies, 2 runs (24 atoms, 24 k-points, bands at 6 k-points, spin-polarised): 5.2 to 6.2 min each on 16 vCPUs (AMD EPYC).", "PBEsol+U single point, 2 runs (24 atoms, 12 k-points, spin-polarised): 11 to 24 s each on 4 vCPUs (AMD EPYC).", "PBEsol+U single point (24 atoms, 12 k-points, spin-polarised): 26 s on 16 vCPUs (AMD EPYC).", "PBEsol+U search for the lowest filling of the orbitals (24 atoms, 12 k-points, spin-polarised, light settings): 2.5 min on 4 vCPUs (AMD EPYC).", "Together these used 3.4 vCPU-hours."]}}